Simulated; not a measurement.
{"formula": "C6H8N10O10", "space_group": "P-1", "property": "band gap under pressure", "method": {"name": "r²SCAN+rVV10, from cells of slightly less and more volume with the shape and atoms relaxed, at 0 K", "program": "dft", "known_error": "In our tests of r²SCAN on nine mostly stiff crystals without moments, the gap's dE/d ln V was on average 1.0 eV from the measured one and its dE/dP 7 meV per GPa, though a soft crystal's error per GPa can be many times that."}, "notes": ["Its molecules, chains or layers are only weakly bound to one another, so the modulus, and any slope per GPa, is rough.", "The remaining notes are on the crystal's structure and ground state.", "In a crystal of molecules, the gap in r²SCAN+rVV10 was typically 35 to 45% narrower than by G₀W₀ in our tests."], "values": {"gap_slope_with_pressure_meV_per_GPa": -72.9, "gap_slope_with_log_volume_eV": 1.38, "least_direct_gap_slope_with_log_volume_eV": 1.85, "hydrostatic_bulk_modulus_GPa": 18.9}, "structure": {"cell": {"a": 6.609, "b": 6.692, "c": 8.065, "alpha": 79.37, "beta": 76.99, "gamma": 72.37}, "sites": [["C", "2i", 0.0565, 0.0533, 0.4279], ["C", "2i", 0.27, 0.2307, 0.2915], ["C", "2i", 0.4275, 0.3494, 0.2621], ["H", "2i", 0.0309, 0.6766, 0.0827], ["H", "2i", 0.0536, 0.329, 0.7046], ["H", "2i", 0.1683, 0.1237, 0.8392], ["H", "2i", 0.2132, 0.359, 0.8277], ["O", "2i", 0.1868, 0.5662, 0.4374], ["O", "2i", 0.2125, 0.1305, 0.4511], ["O", "2i", 0.2839, 0.5691, 0.926], ["O", "2i", 0.3561, 0.8637, 0.9292], ["O", "2i", 0.4898, 0.6444, 0.3297], ["N", "2i", 0.0229, 0.0931, 0.2714], ["N", "2i", 0.1011, 0.284, 0.8213], ["N", "2i", 0.1613, 0.2106, 0.1829], ["N", "2i", 0.3706, 0.5297, 0.3438], ["N", "2i", 0.3959, 0.6956, 0.8682]], "relaxed_in": "r²SCAN+rVV10", "starting_structure": "a measured one from the Crystallography Open Database"}, "ground_state": {"method": "r²SCAN+rVV10", "program": "dft", "energy_above_hull_meV_per_atom": 554, "band_gap_eV": 2.56, "magnetic_order": "none"}, "notes_on_the_results": {"notes": ["With 2% less and more volume (steps of 0.02 in ln V), and the shape and atoms relaxed, the pressure changes by +0.41 and −0.35 GPa, which is a bulk modulus of 18.9 GPa. Each 1% of volume changes a by 0.20%, b by 0.28% and c by 0.44%, and the angles too.", "The r²SCAN+rVV10 gap changes by −28 meV when squeezed and by +27 meV when stretched, so dE/d ln V is 1.38 eV and dE/dP is −72.9 meV per GPa.", "The least direct gap changes by −37 meV when squeezed and by +37 meV when stretched, so its dE/d ln V is 1.85 eV and its dE/dP is −97.6 meV per GPa."]}, "run_times": {"this_property": ["r²SCAN+rVV10 relaxation in a fixed cell, 11 runs (34 atoms, 120 k-points): from 26 s (1 step) to 1.8 min (10 steps) on 16 vCPUs (Intel Xeon), summing to 11 min.", "r²SCAN+rVV10 single point with band energies, 3 runs (34 atoms, bands at 73 k-points): from 17 s to 30 s (both of those: 32 k-points) on 16 vCPUs (Intel Xeon), summing to 67 s.", "Together these used 3.4 vCPU-hours."]}}